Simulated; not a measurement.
{"formula": "Pd2AgZn9", "space_group": "P4/mmm", "property": "electric field gradients and quadrupole couplings", "method": {"name": "r²SCAN", "program": "dft", "known_error": "In our tests on 74 crystals, 83 quadrupole couplings of various elements lay typically 10% from the measured ones, and within 25% four times in five, though small ones can be far off."}, "caution": "Some of these results are doubtful; see the notes after them.", "values": {"sites": null}, "structure": {"cell": {"a": 3.878, "c": 11.299}, "sites": [["Pd", "2g", 0, 0, 0.3365], ["Ag", "1a", 0, 0, 0], ["Zn", "1c", 0.5, 0.5, 0], ["Zn", "2e", 0, 0.5, 0.5], ["Zn", "2h", 0.5, 0.5, 0.336], ["Zn", "4i", 0, 0.5, 0.1726]], "relaxed_in": "r²SCAN", "starting_structure": "a calculated one from the Alexandria database"}, "ground_state": {"method": "r²SCAN", "program": "dft", "energy_above_hull_meV_per_atom": 33, "magnetic_order": "none"}, "notes_on_the_results": {"notes": ["The gradients are for atoms at rest. Vzz is the tensor's principal value of largest size, in 10²¹ V/m², and η its asymmetry. C_Q is the size of eQVzz/h, for ⁶⁷Zn, which has spin 5/2 and Q = +122 mb (Stone, IAEA, INDC(NDS)-0833, 2021). A site's number counts its element's sites in the structure's order. None is given as a value, since a gradient at Zn didn't settle.", "The gradient at Zn1 didn't settle, since its Vzz of about +0.02 changes by 0.12 on a coarser mesh of k-points.", "At Zn2, Vzz = +1.81 at right angles to c and η = 0.79, so ⁶⁷Zn has C_Q = 5.33 MHz and its highest NQR line at 1.46 MHz.", "At Zn3, Vzz = +2.40 along c and η = 0, so ⁶⁷Zn has C_Q = 7.07 MHz and its highest NQR line at 2.12 MHz.", "At Zn4, Vzz = +1.09 at right angles to c and η = 0.43, so ⁶⁷Zn has C_Q = 3.20 MHz and its highest NQR line at 0.930 MHz. A coarser mesh of k-points changes it by 11%.", "Vzz at other sites: Pd +0.28, Ag +1.44.", "At another element's site that isn't called unsure, a coarser mesh of k-points may change the gradient by up to a quarter, or by 0.04 × 10²¹ V/m² where it is small."]}, "run_times": {"this_property": ["r²SCAN single point with electric field gradients (12 atoms, 1,024 k-points): 12 s on 16 vCPUs (AMD EPYC).", "r²SCAN single point with electric field gradients (12 atoms, 486 k-points): 21 s on 4 vCPUs (AMD EPYC).", "Together these used 4.6 vCPU-minutes."]}}